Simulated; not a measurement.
{"formula": "BaRh2Bi2", "space_group": "Fddd", "property": "Bader charges", "method": {"name": "r²SCAN+rVV10, with Bader's analysis of the density", "program": "our DFT code", "known_error": "In our tests on over 100 crystals, our DFT code's and VASP's mean charges of an element differed by 0.01 e in the median, and by about 0.3 e at most, in perchlorates, where our DFT code's match a calculation with all the electrons."}, "notes": ["A Bader charge is not an oxidation state: in a salt it's usually smaller, and in an alloy it also counts how the atoms share the space.", "Our own script averages the atoms' charges, and gives any maximum of the density on a bond between two like atoms of a non-metal or metalloid to those atoms.", "Electrons between the atoms, as in an electride, count as an atom's unless the density has a maximum there.", "The values leave out spin–orbit coupling."], "values": {"mean_charges_e": {"Ba": 1.31, "Rh": -0.6, "Bi": -0.06}, "mean_basin_volumes_Å3": {"Ba": 27.8, "Rh": 22.4, "Bi": 29.2}}, "structure": {"origin_choice": 2, "cell": {"a": 6.371, "b": 11.731, "c": 14.035}, "sites": [["Ba", "8a", 0.125, 0.125, 0.125], ["Rh", "16g", 0.125, 0.125, 0.5243], ["Bi", "16f", 0.125, 0.4333, 0.125]], "relaxed_in": "r²SCAN+rVV10", "starting_structure": "a calculated one from the Alexandria database"}, "ground_state": {"method": "r²SCAN+rVV10", "program": "our DFT code", "energy_above_hull_meV_per_atom": 76, "magnetic_order": "none"}, "notes_on_the_results": {"notes": ["The remaining notes are on the crystal's structure and ground state.", "Another structure of this formula, one from Alexandria in space group P2_1/m, lies 59 meV per atom below the crystal."]}, "run_times": {"this_property": ["Our DFT code, r²SCAN+rVV10 single point with Bader charges (10 atoms, 8×8×8 k-mesh): 10 s on 16 vCPUs (AMD EPYC)."]}}